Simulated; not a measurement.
{"formula": "V3B4", "space_group": "Immm", "property": "lattice thermal conductivity", "of": {"temperature_K": 300}, "method": {"name": "the phonons' Boltzmann equation with three-phonon, four-phonon and isotope scattering but none by electrons, and wave-like tunnelling between branches, on forces from r²SCAN", "program": "The DFT code, phono3py 4.13 and FourPhonon 1.3, with our own scripts for the force constants", "known_error": "In our test on six metals, against the lattice's part in published calculations that have the electrons' scattering, three came within 15% and three were about 2 to 4 times too high, and four carbides and nitrides that we checked for their high values were 4 to 9 times too high."}, "notes": ["The conductivity is a mean over directions, for the perfect lattice as it is at 0 K, whether or not that survives to this temperature.", "The force constants were fitted to the forces in 148 randomly displaced supercells, without the long-range forces of Born charges, which need a gap.", "In r²SCAN the crystal has no gap, or one of under 0.1 eV. Heat that electrons carry, which is most of a good metal's, is left out, and so is their scattering of phonons. In our test, InAs, InSb and black phosphorus, whose calculated gaps are under 0.1 eV, came within 13% of their measured conductivities. Cu, TiC and θ-TaN came within 15% of the lattice's part in published calculations that have that scattering, but W was 4 times as high. Al was about 2 to 3.5 times as high as published even without it.", "The strongest bonds set the cubic forces' share, which says little of a loosely held atom.", "The carriers' medians are weighted by the heat that each mode carries, and that of the free path needn't be the product of the other two. These medians follow whichever modes still carry the heat, so more scattering can raise them.", "Branches are counted from the lowest at each wavevector.", "The phonons' mesh has 1,530 wavevectors, and a listed mode's share of the heat is that of all its equivalent wavevectors together. The modes nearest Γ also stand for the longer waves that the mesh misses, so their shares, and those of the lowest frequencies, depend on the mesh.", "The grains' walls are taken to scatter every phonon.", "The heat capacity and the diffusivity too are the vibrations' alone.", "The supercells' electrons are smeared by 0.2 eV, which weakens any anomaly that comes from the Fermi surface.", "Wavevectors q are in the reciprocal axes of the conventional cell."], "caution": "Some of these results are doubtful; see the notes after them.", "structure": {"cell": {"a": 2.967, "b": 3.025, "c": 13.155}, "sites": [["V", "2a", 0, 0, 0], ["V", "4j", 0.5, 0, 0.1875], ["B", "4i", 0, 0, 0.4344], ["B", "4j", 0.5, 0, 0.3633]], "relaxed_in": "r²SCAN", "starting_structure": "a calculated one from the Materials Project"}, "values": {"conductivity_W_per_m_K": 110, "conductivity_by_axis_W_per_m_K": {"a": 130, "b": 110, "c": 83}, "isotopically_pure_conductivity_W_per_m_K": 110, "conductivity_in_100_nm_grains_W_per_m_K": 33, "lattice_thermal_diffusivity_mm2_per_s": 35, "isochoric_heat_capacity_MJ_per_m3_K": 3.09, "heat_carriers": {"median_free_path_nm": 330, "median_speed_km_per_s": 6.0, "median_lifetime_ps": 51, "percent_of_heat_capacity_that_carries_half_the_heat": 1.3}, "frequency_below_which_heat_is_carried_cm-1": {"50%": 155, "90%": 244}, "percent_of_heat_by_frequency_cm-1": {"0 to 100": 18, "100 to 150": 30, "150 to 200": 29, "200 to 250": 14, "250 to 300": 6, "over 300": 3}, "percent_of_heat_by_branch": {"1": 34, "2": 26, "3": 33, "4": 3, "5": 2, "6": 1, "7 to 21": 2}, "modes_that_carry_the_most_heat": [{"branch": 3, "at": "q = (1/17, 1/15, 1/3)", "equivalent_wavevectors": 8, "frequency_cm-1": 134, "speed_km_per_s": 9.6, "lifetime_ps": 68, "percent_of_heat": 2.9}, {"branch": 3, "at": "q = (1/17, 0, 0)", "equivalent_wavevectors": 2, "frequency_cm-1": 72, "speed_km_per_s": 11, "lifetime_ps": 160, "percent_of_heat": 2.3}, {"branch": 3, "at": "q = (0, 1/15, 0)", "equivalent_wavevectors": 2, "frequency_cm-1": 71, "speed_km_per_s": 9.5, "lifetime_ps": 170, "percent_of_heat": 2.3}, {"branch": 3, "at": "q = (0, 1/15, 1/3)", "equivalent_wavevectors": 4, "frequency_cm-1": 116, "speed_km_per_s": 9.9, "lifetime_ps": 70, "percent_of_heat": 1.9}, {"branch": 3, "at": "q = (0, 0, 1/3)", "equivalent_wavevectors": 2, "frequency_cm-1": 92, "speed_km_per_s": 11, "lifetime_ps": 81, "percent_of_heat": 1.6}, {"branch": 3, "at": "q = (2/17, 0, 1/3)", "equivalent_wavevectors": 4, "frequency_cm-1": 160, "speed_km_per_s": 9.2, "lifetime_ps": 97, "percent_of_heat": 1.6}, {"branch": 3, "at": "q = (1/17, 0, 1/3)", "equivalent_wavevectors": 4, "frequency_cm-1": 112, "speed_km_per_s": 10, "lifetime_ps": 59, "percent_of_heat": 1.6}, {"branch": 3, "at": "q = (2/17, 1/15, 1/3)", "equivalent_wavevectors": 8, "frequency_cm-1": 176, "speed_km_per_s": 8.8, "lifetime_ps": 50, "percent_of_heat": 1.5}], "heat_capacity_weighted_anharmonic_linewidth_percent_of_frequency": 0.42, "cubic_forces_at_classical_thermal_displacements_percent_of_harmonic": 11, "four_phonon_percent_of_heat_carrying_phonons_scattering": 1, "tunnelling_percent_of_conductivity": 0}, "ground_state": {"method": "r²SCAN", "program": "dft", "energy_above_hull_meV_per_atom": 0, "magnetic_order": "none"}, "notes_on_the_results": {"notes": ["Its phonons live so long that scattering by electrons, which is left out, may well dominate. So the conductivity may be several times too high, and fall too fast with temperature.", "The conductivity would be 1% higher without four-phonon scattering, and 1% higher in the relaxation-time approximation.", "Our own correction for the longest sound waves, which phono3py's mesh samples poorly, gives 10% of the conductivity.", "A separate calculation of its harmonic spectrum, by frozen waves, found no imaginary mode at its own wavevectors."]}, "run_times": {"this_property": ["Drawing of randomly displaced supercells: 1 s on 4 vCPUs (AMD EPYC).", "r²SCAN single point, 148 runs: from 5 s (21 atoms, 96 k-points) to 58 s (35 atoms, 150 k-points) on 16 vCPUs, summing to 39 min.", "r²SCAN single point, 4 runs (21 atoms): from 33 s (72 k-points) to 42 s (81 k-points) on 4 vCPUs (Intel Xeon), summing to 2.5 min.", "phono3py and FourPhonon, phonon Boltzmann transport with three-phonon scattering and randomly sampled four-phonon processes, after a fit of force constants to given forces (7 atoms, 1,530 three-phonon q-points): 3.6 min on 16 vCPUs (Intel Xeon).", "Together these used 11 vCPU-hours."]}}